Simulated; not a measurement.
{"formula": "LaVO4", "space_group": "P2_1/c", "property": "the electronic and static permittivities, Born charges and optical vibrations at Γ", "method": {"name": "the dielectric response, starting from the crystal as relaxed in B3LYP", "program": "our DFT code", "run_in": "B3LYP", "as_run": ["Our DFT code calculated the response to a field and the vibrations at Γ by perturbation theory in B3LYP, for the relaxed crystal. The force constants come from a coarser k-mesh than usual, and are corrected by the change that r²SCAN shows between the two."], "by_quantity": ["birefringence: B3LYP, of the electrons alone, at long wavelengths; in size", "refractive index: B3LYP, of the electrons alone, at long wavelengths"], "in_general": "Perturbation theory gives the electronic permittivity and, except in most magnets, the Born charges. Where it can't take the ground state's functional, another stands in. Harmonic vibrations give the ions' part. Against measurements, r²SCAN's electronic permittivity was typically 5% off (HSE06's 2%), at worst 31% high or 66% low, and the top frequency 3%. Across 120 crystals, r²SCAN's static permittivity was typically 4% off below 20, and 21% above. Our DFT code gives the electrons' response and force constants. A repeat uses VASP. Our own scripts take slopes where runs give only forces or Berry phases, impose symmetry and sum rules, find the modes, and apply Gonze and Lee's formulas."}, "notes": ["Our DFT code calculated the response to a field and the vibrations at Γ by perturbation theory in B3LYP, for the relaxed crystal. The force constants come from a coarser k-mesh than usual, and are corrected by the change that r²SCAN shows between the two."], "values": {"electronic_permittivity": 3.86, "static_permittivity": 15.8, "refractive_index": 1.965, "birefringence": 0.131, "lowest_optical_vibration_at_Γ_in_cm⁻¹": 70, "highest_vibration_at_Γ_without_the_longitudinal_shift_in_cm⁻¹": 900, "highest_vibration_at_Γ_with_the_longitudinal_shift_in_cm⁻¹": 946}, "structure": {"cell": {"a": 6.8, "b": 7.358, "c": 8.487, "beta": 125.67}, "sites": [["La", "4e", 0.1825, 0.1531, 0.2789], ["V", "4e", 0.3114, 0.6615, 0.1992], ["O", "4e", 0.1156, 0.6586, 0.6143], ["O", "4e", 0.1765, 0.0024, 0.7507], ["O", "4e", 0.3459, 0.5995, 0.0245], ["O", "4e", 0.398, 0.2153, 0.1176]], "relaxed_in": "B3LYP", "starting_structure": "a measured one from the Crystallography Open Database"}, "notes_on_the_results": {"notes": ["Electronic permittivity ε∞, with the ions held: 3.75 along b, and from 3.66 to 4.18 in the plane of a and c, with a mean of 3.86. Well below the gap and above the vibrations, the mean gives a refractive index of 1.965, and the birefringence is 0.131.", "Born charges in e, as means over directions: La +4.51 (principal values +4.17, +4.40 and +4.96), V +3.83 (principal values +3.33, +3.55 and +4.60), O1 −2.15 (principal values −3.64, −1.69 and −1.13), O2 −2.14 (principal values −3.74, −1.80 and −0.87), O3 −2.02 (principal values −3.68, −1.41 and −0.97), O4 −2.03 (principal values −3.55, −1.73 and −0.81).", "Static permittivity, with the ions free and the cell held: 14.3 along b, and from 13.8 to 19.3 in the plane of a and c, with a mean of 15.8. Of the 11.9 that the ions add to the mean, 2.80 comes from the vibration at 158 cm⁻¹ (kinetic energy 48% O, 37% La and 16% V), 1.96 from that at 150 cm⁻¹ (50% O, 35% La and 15% V) and 1.37 from that at 164 cm⁻¹ (40% O, 33% V and 26% La). The lowest vibration that adds 0.1 or more is at 80 cm⁻¹ (81% La and 12% O), and adds 0.26. The polar vibrations' mean frequency, weighted by what each adds and taken over inverse squares, is 143 cm⁻¹.", "Optical vibrations at Γ, without the longitudinal shift, run from 70 to 900 cm⁻¹, and number 69. The lowest one's kinetic energy is 80% La and 13% O, and the highest one's 83% O and 17% V. With the field that a long polar wave brings, the highest frequency in any direction is 946 cm⁻¹, and that vibration's kinetic energy is 67% O and 33% V."]}, "run_times": {"this_calculation": ["Our DFT code, B3LYP DFPT Γ-point phonons with their ground state (24 atoms, 12 k-points): 32 min on 16 vCPUs (AMD EPYC).", "Our DFT code, r²SCAN DFPT Γ-point phonons with their ground state, 2 runs (24 atoms): 29 s (12 k-points) and 52 s (30 k-points) on 16 vCPUs (Intel Xeon).", "Our DFT code, B3LYP single point (24 atoms, 8 k-points): 23 s on 16 vCPUs (AMD EPYC).", "Our DFT code, B3LYP DFPT permittivity and Born charges with their ground state (24 atoms, 8 k-points): 8.5 min on 16 vCPUs (AMD EPYC).", "Together these used 11 vCPU-hours."]}}